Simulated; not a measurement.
{"formula": "ZrNi4Zn3", "space_group": "Pmma", "property": "relaxed structure and formation energy", "method": {"name": "r²SCAN", "program": "dft", "known_error": "On alloys and other crystals with few anions or none in our tests, it missed measured formation enthalpies by 0.05 eV per atom and volumes by 1.5% on average. Its competing phases and elements may have used any of our builds. Put on one zero, their energies agreed within 0.13 meV per atom in nine of ten, but about one magnetic run in fifty ended in another state."}, "notes": ["A learned potential took the relaxation's first steps, and DFT finished it. No distortion of lower symmetry was looked for, except any that an order of spins or orbitals brings, so the crystal may be unstable against one.", "The hull is built from a list of measured and predicted phases of these elements, in the same method. Most of those were relaxed by a learned potential and then loosely by DFT, which in a few left the potential's cell as it was.", "In our tests the cohesive energies of 22 transition metals missed by 0.4 eV per atom on average, and a compound carries its elements' errors in proportion.", "The states at the Fermi level are averaged over about 0.1 eV.", "A label such as Ni1 counts that element's sites, in the structure's order.", "The formation energy is relative to ω-Zr (lower in r²SCAN than its usual form), ferromagnetic fcc Ni and hcp Zn.", "Our list of phases has no other structure of this formula, so none was compared."], "values": {"formation_energy_eV_per_atom": -0.296, "energy_above_hull_meV_per_atom": 51, "cohesive_energy_eV_per_atom": 3.89, "band_gap_eV": 0.0, "states_at_fermi_level_per_eV_per_atom": 0.34, "unenhanced_sommerfeld_coefficient_mJ_per_K2_per_mol_of_atoms": 0.81, "density_g_per_cm3": 8.5, "volume_Å3_per_atom": 12.75, "magnetic_order": "none", "dimensions_of_bonding": 3, "is_polar": false, "nearest_neighbours_Å": {"Ni–Zn": 2.48, "Zr–Ni": 2.63}, "neighbours": {"Zr": "8 Ni (4 at 2.63 and 4 at 2.64 Å) and 6 Zn (2 at 2.78, 2 at 2.87 and 2 at 3.19 Å)", "Ni1": "6 Zn (2 at 2.51, 2 at 2.53 and 2 at 2.59 Å), 4 Ni (1 at 2.59, 2 at 2.73 and 1 at 2.97 Å) and 2 Zr at 2.63 Å", "Ni2": "6 Zn (5 at 2.48 to 2.53 and 1 at 2.84 Å), 4 Ni (1 at 2.51, 2 at 2.73 and 1 at 3.05 Å) and 2 Zr at 2.64 Å", "Zn1": "8 Ni (4 at 2.49 and 4 at 2.53 Å), 2 Zn at 2.74 Å and 2 Zr at 2.78 Å [cuboctahedron]", "Zn2": "8 Ni (2 at 2.48, 4 at 2.59 and 2 at 2.84 Å), 2 Zn at 2.79 Å and 4 Zr (2 at 2.87 and 2 at 3.19 Å)", "Zn3": "8 Ni (2 at 2.50, 4 at 2.51 and 2 at 2.53 Å) and 4 Zn (2 at 2.74 and 2 at 2.79 Å) [anticuboctahedron]"}, "lowest_mixture_of_other_formulas": [{"formula": "ZrNi2Zn3", "space_group": "P6/mmm", "share_of_atoms": 0.375, "formation_energy_eV_per_atom": -0.357, "structure_is_from": "Alexandria"}, {"formula": "ZrNi4Zn", "space_group": "F-43m", "share_of_atoms": 0.375, "formation_energy_eV_per_atom": -0.399, "structure_is_from": "the Materials Project"}, {"formula": "NiZn", "space_group": "P4/mmm", "share_of_atoms": 0.25, "formation_energy_eV_per_atom": -0.254, "structure_is_from": "the Materials Project"}], "energy_above_that_mixture_meV_per_atom": 51}, "structure": {"cell": {"a": 8.425, "b": 5.568, "c": 4.35}, "sites": [["Zr", "2a", 0, 0, 0], ["Ni", "4h", 0, 0.2671, 0.5], ["Ni", "4k", 0.25, 0.2742, 0.1013], ["Zn", "2b", 0, 0.5, 0], ["Zn", "2e", 0.25, 0, 0.5508], ["Zn", "2f", 0.25, 0.5, 0.5979]], "relaxed_in": "r²SCAN", "before_relaxation": {"source": "a guess, made by putting other elements into a known structure and scaling its cell", "space_group": "Pmma", "cell": {"a": 8.628, "b": 5.558, "c": 4.396}, "sites": [["Zr", "2a", 0, 0, 0], ["Ni", "4h", 0, 0.2532, 0.5], ["Ni", "4k", 0.25, 0.2556, 0.0925], ["Zn", "2b", 0, 0.5, 0], ["Zn", "2e", 0.25, 0, 0.5771], ["Zn", "2f", 0.25, 0.5, 0.5879]]}}, "notes_on_the_results": {"notes": ["No lower state came from starting with parallel spins."]}, "run_times": {"relaxation_and_ground_state": ["The learned potential PET-OMat, first guess at the structure, which DFT may not use (16 atoms): 8 s on 4 vCPUs (Intel Xeon).", "r²SCAN single point, 2 runs (16 atoms): 10 s (180 k-points, light settings) and 35 s (48 k-points, spin-polarised) on 4 vCPUs.", "r²SCAN single point, 3 runs (16 atoms): from 8 s (180 k-points, spin-polarised, light settings) to 9 s (450 k-points) on 16 vCPUs, summing to 26 s.", "r²SCAN relaxation, 2 runs (16 atoms): 22 s (180 k-points, 6 steps) and 22 s (450 k-points, 5 steps) on 16 vCPUs.", "r²SCAN single point with band energies (16 atoms, 240 k-points, bands at 209 k-points): 14 s on 16 vCPUs (AMD EPYC).", "Together these used 26 vCPU-minutes."]}}